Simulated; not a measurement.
{"formula": "Be2SnGeAs4", "space_group": "I-4", "property": "point defect", "of": {"defect": "Li on Be's site", "site": ["Be", "2c", 0, 0.5, 0.25]}, "method": {"name": "DD-RSH-CAM supercell at one k-point, with the atoms held where r²SCAN left them after a search in PBEsol, and corrected for its size", "program": "VASP 6.6.1, with our DFT code for the band gap and the permittivities, and pydefect 0.10.1 for the correction", "known_error": "Four deep acceptors' levels were 0.4 to 1.2 eV deeper than measured."}, "notes": ["Only the nearest neighbours are listed, so longer bonds may be left out.", "A shallow level's depth isn't the hybrid's own, since the model takes its mass and permittivity from the study in r²SCAN.", "The remaining notes are on the crystal's structure and ground state.", "With spin–orbit coupling a gap in r²SCAN is usually too narrow, so it needn't be nearer the real one than the gap without."], "values": {"host_band_gap_eV": 1.3, "stable_charges": [0, -1], "transition_levels": [{"charges": "0/-1", "above_valence_band_eV": 0.03, "below_conduction_band_eV": 1.27, "kind": "shallow acceptor"}]}, "structure": {"cell": {"a": 5.509, "c": 11.079}, "sites": [["Be", "2a", 0, 0, 0], ["Be", "2c", 0, 0.5, 0.25], ["Sn", "2b", 0, 0, 0.5], ["Ge", "2d", 0, 0.5, 0.75], ["As", "8g", 0.21, 0.2363, 0.1298]], "relaxed_in": "r²SCAN", "starting_structure": "a calculated one from the Open Quantum Materials Database"}, "ground_state": {"method": "r²SCAN", "program": "our DFT code", "energy_above_hull_meV_per_atom": 11, "magnetic_order": "none"}, "notes_on_the_results": {"notes": ["Charges from +1 to −1 were calculated, in a supercell of 48 atoms whose images lie 10.3 Å apart. There, at one mean-value k-point, away from Γ, VASP relaxed seven defect structures with PBEsol, and then, with r²SCAN, the best at each charge that the defect held. A relaxation stops, often at its first step in the second functional, once it is predicted to gain under 4 meV more in the first or 8 meV in the second, and that gain is counted. One that runs out of steps may have up to 50 meV left. The size correction (after Kumagai and Oba) uses a static permittivity of 12.8 to 12.9 by axis. Of two sites it is on the one that is lowest at a charge of −1, by 0.21 eV in PBEsol. Its other charges were started only there, and on another site its levels may differ.", "VASP then ran DD-RSH-CAM on two of the defect's structures and on the perfect cell, with the atoms held. Those are the states that were stable in r²SCAN or might become so, and the hybrid hasn't tested any other charge. The valence-band top is the perfect cell's highest level, moved by r²SCAN's step from its k-point to the true top, and the gap of 1.3 eV is DD-RSH-CAM's by our DFT code. These values leave out spin–orbit coupling, which narrows the ground state's gap by 0.10 eV. DD-RSH-CAM's share of exact exchange falls from 100% at short range to 9% at long range, which is the inverse of the crystal's electronic permittivity, and is half way between at 0.4 Å.", "As the Fermi level rises through the gap, the defect's charge goes from 0 to −1. (0/−1) is shallow: no deeper state of its hole was found, and a hydrogen-like model with a calculated band mass of 0.36 free-electron masses binds it by roughly 0.029 eV. No positive state was found to be stable in the gap.", "Counting from the valence-band top, the study from r²SCAN's energies, in HSE06's gap of 1.3 eV, has (0/−1) shallow, about 0.029 eV from the valence-band top by a hydrogen-like model.", "At a charge of −1, it has 4 As at 2.42 Å, where Be had 4 As at 2.29 Å.", "The remaining notes are on the crystal's structure and ground state.", "At its size, the gap in r²SCAN is typically 20 to 40% too narrow, by our tests, and can be under half the real one."]}, "run_times": {"this_property": ["Our DFT code, r²SCAN DFPT permittivity and Born charges with their ground state (8 atoms, 128 k-points, 432-point k-mesh for the density and further k-points of its own for the field's response): 51 s on 16 vCPUs (AMD EPYC).", "Our DFT code, RPA@r²SCAN dielectric matrix at one q-point with its ground state (8 atoms, 4 k-points, 701 empty bands, 150 eV screening cutoff): 12 s on 16 vCPUs (AMD EPYC).", "Our DFT code, DD-RSH-CAM single point (8 atoms, 5×5×5 k-mesh): 47 s on 16 vCPUs (AMD EPYC).", "Our DFT code, DD-RSH-CAM's screened stand-in single point with band energies (8 atoms, 5×5×5 k-mesh, bands at 2 k-points): 71 s on 16 vCPUs (AMD EPYC).", "Our DFT code, r²SCAN single point (8 atoms, 4×4×4 k-mesh): 7 s on 4 vCPUs (AMD EPYC).", "Our DFT code, HSE06 single point with band energies (8 atoms, 5×5×5 k-mesh, bands at 2 k-points): 60 s on 16 vCPUs (AMD EPYC).", "Our DFT code, r²SCAN single point with band energies (8 atoms, 128 k-points, bands at 4 k-points): 23 s on 4 vCPUs (Intel Xeon).", "Our DFT code, r²SCAN DFPT Γ-point phonons, permittivity and Born charges with their ground state (8 atoms, 128 k-points, 432-point k-mesh for the density and further k-points of its own for the field's response): 59 s on 16 vCPUs (AMD EPYC).", "pydefect, finite-size charge corrections, 8 runs: 2 to 3 s each on 4 vCPUs, summing to 19 s.", "Its runs, timed or not, include those on the perfect crystal, and the semilocal search for the defect's structures."]}}